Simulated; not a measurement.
{"formula": "SrCO3", "space_group": "Pnma", "property": "relaxed structure and ground state", "method": {"name": "vdW-DF2", "program": "VASP 6.6.1", "in_general": "The crystal is relaxed with density functional theory in VASP, a plane-wave PAW code, using vdW-DF2, a nonlocal van der Waals functional, with spin. DFT starts from a learned potential's guess (PET-MAD or PET-OMat) where that lies near the starting structure, and from the starting structure too where the guess goes far. A few collinear magnetic orders are tried wherever a moment survives, and the relaxation keeps the starting symmetry unless such an order lowers it. All this is at 0 K, for perfectly ordered crystals, without zero-point energy, spin–orbit coupling or a Hubbard U. VASP gives the energies, forces and stresses, and our own optimiser moves the atoms and the cell, with the stress corrected for the finite cutoff."}, "values": {"volume_Å3_per_atom": 13.72, "density_g_per_cm3": 3.57, "formation_energy_eV_per_atom": -2.471, "band_gap_eV": 4.4, "least_direct_gap_eV": 4.41, "magnetic_order": "none"}, "structure": {"cell": {"a": 6.165, "b": 5.21, "c": 8.543}, "sites": [["Sr", "4c", 0.2424, 0.25, 0.0837], ["C", "4c", 0.0838, 0.25, 0.7403], ["O", "4c", 0.0939, 0.25, 0.5881], ["O", "8d", 0.0845, 0.0332, 0.8172]], "relaxed_in": "vdW-DF2", "starting_structure": "a measured one from the Crystallography Open Database", "before_relaxation": {"space_group": "Pnma", "cell": {"a": 6.02, "b": 5.093, "c": 8.376}, "sites": [["Sr", "4c", 0.2417, 0.25, 0.0841], ["C", "4c", 0.08, 0.25, 0.742], ["O", "4c", 0.095, 0.25, 0.587], ["O", "8d", 0.088, 0.031, 0.819]]}}, "measured": ["Measured at an unlisted temperature: a = 6.020 Å, b = 5.093 Å and c = 8.376 Å (Pannhorst and Löhn, Zeitschrift für Kristallographie 131, 455, 1970; COD 9008198). The relaxed volume is 6.8% larger. In the measured cell, the relaxed fractional coordinates put every atom within 0.03 Å of its measured place."], "notes_on_the_results": {"notes": ["Relaxed SrCO₃: space group Pnma, 20 atoms in the primitive cell, 13.72 Å³ per atom, 3.57 g/cm³", "Neighbours: Sr has 9 O at 2.62 to 2.79 Å. C has 3 O (1 at 1.30 and 2 at 1.31 Å). O1 has 1 C at 1.30 Å and 3 Sr (1 at 2.62 and 2 at 2.79 Å). O2 has 1 C at 1.31 Å and 3 Sr (1 at 2.64, 1 at 2.70 and 1 at 2.72 Å). The shortest Sr–C distance is 3.09 Å.", "Formation energy: −2.471 eV per atom, from fcc Sr (space group Fm-3m), graphite (space group P6_3/mmc) and O₂ molecules.", "Magnetism: no moments survive from a start with parallel spins.", "Band gap (vdW-DF2): 4.40 eV, indirect, from the zone-boundary point k = (0.5, 0, 0) to Γ. The least direct gap is 4.41 eV, at Γ. Here k is in the reciprocal axes of the conventional cell."]}, "run_times": {"this_calculation": ["VASP, vdW-DF2 single point, 2 runs (20 atoms): 70 s (72 k-points) and 76 s (24 k-points, spin-polarised, light settings) on 32 vCPUs.", "The learned potential PET-OMat, finite-difference Hessian to precondition DFT's relaxation (20 atoms): 12 s on 4 vCPUs (Intel Xeon).", "VASP, vdW-DF2 relaxation (20 atoms, 24 k-points, 4 steps): 3.1 min on 32 vCPUs (Intel Xeon).", "VASP, vdW-DF2 single point with band energies (20 atoms, 36 k-points, bands at 87 k-points): 2.9 min on 32 vCPUs (AMD EPYC).", "Together these used 4.6 vCPU-hours."]}}